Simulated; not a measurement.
{"formula": "Ba2Nb5O9", "space_group": "P4/mmm", "property": "surface energy and work function", "of": {"face": "(0 0 1)", "terminations": ["Ba, with O at 0.09 Å beneath it as cut", "2 O, with Nb at 0.12 Å beneath it as cut"]}, "method": {"name": "r²SCAN on a slab", "program": "dft", "known_error": "In our r²SCAN tests, work functions were 0.2 eV too low on average and up to 0.7 (37 faces of 16 crystals), and five elements' mean surface energies within 21% of measurement; compounds' are untested."}, "notes": ["The surface stress is rough: in our test on one face of a metal, it went from 0.8 to 1.9 N/m with the mesh and the thickness.", "The cut breaks 22.9 Ba–O (2.86 Å) and 5.7 Nb–O (2.16 Å) bonds per nm², for the two new faces together.", "The slab's two sides differ, so its energy and stress are their means, and any pair of numbers is in the order of the terminations.", "The slab is bare and stoichiometric. A learned potential (PET-OMat) chose its cut and starting positions, from which r²SCAN relaxed it, with its middle held. A reconstruction may have been missed, and no other thickness was tried."], "caution": "Some of these results are doubtful; see the notes after them.", "values": {"mean_surface_energy_J_per_m2": 1.11, "work_function_eV": null, "mean_tensile_surface_stress_averaged_over_directions_N_per_m": 2.2, "outer_atoms_move_out_from_slab_middle_A": [{"Ba": -0.16}, {"O": -0.03}]}, "structure": {"cell": {"a": 4.179, "c": 12.246}, "sites": [["Ba", "2g", 0, 0, 0.1682], ["Nb", "1c", 0.5, 0.5, 0], ["Nb", "2e", 0, 0.5, 0.5], ["Nb", "2h", 0.5, 0.5, 0.337], ["O", "1b", 0, 0, 0.5], ["O", "2f", 0, 0.5, 0], ["O", "2h", 0.5, 0.5, 0.1607], ["O", "4i", 0, 0.5, 0.3273]], "relaxed_in": "r²SCAN", "starting_structure": "a measured one from the Crystallography Open Database", "slab": {"atoms": 16, "thickness_A": 12.2, "surface_cell": {"a": 4.18, "b": 4.18, "gamma": 90.0}}}, "ground_state": {"method": "r²SCAN", "program": "dft", "energy_above_hull_meV_per_atom": 0, "magnetic_order": "none"}, "notes_on_the_results": {"notes": ["The slab holds its electrons so weakly that some spill across the vacuum. So its levels are unreliable, and aren't given as values."]}, "run_times": {"this_property": ["The learned potential PET-OMat, first guess at the structure, which DFT may not use (16 atoms): 11 s on 4 vCPUs (AMD EPYC).", "The learned potential PET-OMat, screening and relaxations of candidate slabs, 3 runs (at most 112 atoms): from 32 s (1 face) to 2.4 min (12 faces) on 16 vCPUs (Intel Xeon), summing to 4.0 min.", "r²SCAN relaxation in a fixed cell, 5 runs (cell with vacuum): from 62 s (16 atoms, 81 k-points, 5 steps) to 84 min (96 atoms, 15 k-points, 15 steps) on 16 vCPUs, summing to 2.0 h.", "r²SCAN single point (16 atoms, 169 k-points, cell with vacuum): 88 s on 4 vCPUs (Intel Xeon).", "r²SCAN single point, 8 runs: from 18 s (16 atoms, 1,014 k-points) to 8.0 min (96 atoms, 35 k-points, cell with vacuum) on 16 vCPUs, summing to 16 min.", "Together these used 37 vCPU-hours.", "These runs were for 5 cuts of its faces together."]}}